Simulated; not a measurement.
{"formula": "SrRu2Ga3", "space_group": "Cmcm", "property": "optical response and colour of a metal", "method": {"name": "r²SCAN", "program": "dft", "known_error": "In our tests on 21 metals, its reflectance near 633 nm missed the measured one by 4 percentage points in the median, but by 19 to 28 in copper, TiN and AuAl₂, and in an earlier test by 38 in VN."}, "notes": ["The spectrum is that of independent particles, without local fields or spin–orbit coupling. The free electrons' damping isn't calculated, but taken as 0.1 eV. The transitions between bands are smeared by 0.1 eV, and their lifetimes, which would smooth peaks and dips, are left out.", "A reflectance is a flat surface's at normal incidence, and the colour is that of its mirror reflection in daylight. They and ε are means over polarisations. The film is free-standing and has that mean ε, and the sunlight is AM1.5G. The sphere is far smaller than the wavelength, and a value for a range is a mean over photon energy.", "The lowest plasmon is taken as the first energy at which ε₁ rises through zero with an ε₂ under 2, or under 5 if that zero is sharp. The strongest peak of energy loss can lie far higher. Over 8 eV ε₁ often grazes zero, so the plasmon can be many eV wide, and another zero could have counted. Its energy hasn't been tested against measurement."], "structure": {"cell": {"a": 10.107, "b": 7.751, "c": 5.77}, "sites": [["Sr", "4c", 0, 0.1561, 0.25], ["Ru", "8e", 0.3007, 0, 0], ["Ga", "4c", 0, 0.5552, 0.25], ["Ga", "8g", 0.1988, 0.7757, 0.25]], "relaxed_in": "r²SCAN", "starting_structure": "a calculated one from the Open Quantum Materials Database"}, "values": {"unscreened_plasma_energy_of_free_electrons_eV": 3.36, "least_unscreened_plasma_energy_over_polarisations_eV": 2.46, "polarisation_of_plasmon_and_onset": "along c", "lowest_plasmon_eV": 14.67, "interband_onset_eV": null, "reflectance_percent": {"450 nm": 36, "550 nm": 49, "633 nm": 57, "650 nm": 59}, "permittivity_at_633_nm": {"ε1": -5.2, "ε2": 10}, "interband_ε2": {"0.5 eV": 71, "0.75 eV": 50, "1 eV": 34, "1.25 eV": 25, "1.5 eV": 19, "2 eV": 10, "3 eV": 6.2, "5 eV": 6.5}, "plasmonic_quality_−ε1/ε2_at_633_nm": 0.5, "colour_CIELAB": {"L*": 76, "a*": 2, "b*": 15, "C*": 15}, "sunlight_absorbed_by_an_opaque_piece_percent": 41, "daylight_through_a_10_nm_film_percent": 43, "width_of_hyperbolic_range_eV": 0.0, "absorption_of_a_small_sphere_in_water_um2_per_um3": {"400 to 700 nm": 28, "700 to 1350 nm": 6.0}, "mean_interband_ε2_from_800_to_2500_nm": 37}, "ground_state": {"method": "r²SCAN", "program": "dft", "energy_above_hull_meV_per_atom": 0, "magnetic_order": "none"}, "notes_on_the_results": {"notes": ["The free electrons' plasma energy is 3.36 eV (2.5 along a, 3.5 along b and 4.0 along c). The plasmon is given for light polarised along c, where the crystal conducts best. That polarisation's ε₁ first rises through zero at 2.44 eV, but with an ε₂ of 4.6 that is too damped to count as a plasmon. With such a loss a zero counts only if its width is under a fifth of its energy, and this one's width is 1.10 eV. The lowest zero that is sharp, or has little loss, is the plasmon at 14.67 eV.", "Up to 8 eV, the mean ε₂ of the transitions between bands has local peaks of 8.0 at 4.4 eV and 7.7 at 6.5 eV. For light polarised along c, the ε₂ of the transitions between bands is already over 1 at 0.3 eV, the lowest energy that is looked at, so no onset is given. A clear window, in which it stays under 1 just above the plasmon, is looked for only where the plasmon lies under 5 eV.", "At 633 nm, by axis, ε is −2.0 + 14i along a, −8.4 + 11i along b and −5.1 + 6.0i along c. Depending on the polarisation, it reflects 51% along a, 64% along b and 58% along c, a contrast of 13 points.", "The absorption of a small sphere of it in water has no strong, clear peak between 0.5 and 5 eV. The sphere's plasmon needs ε₁ near −3.5 and a small ε₂.", "From 2.44 eV to 3.26 eV, ε₁ is negative for one polarisation and positive for another, and that is the widest of several such stretches. But to count as hyperbolic it has to be larger in size than ε₂ in both, and no such range is 0.05 eV wide. Within that stretch it comes nearest at 2.71 eV, where ε is 0.17 + 7.8i along a, −3.1 + 6.6i along b and 2.2 + 4.9i along c."]}, "run_times": {"this_property": ["r²SCAN single point with independent-particle optics (12 atoms, 288 k-points, 144-point k-mesh for the optics, 179 bands, k·p interpolation between the k-points): 2.7 min on 4 vCPUs (AMD EPYC)."]}}